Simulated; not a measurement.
{"material": "amorphous B₀.₈Ti₀.₂O₁.₆ on GaN", "family": "amorphous insulators on GaN and silicon carbide", "design": {"channel": "GaN", "host": "B", "guest": "Ti", "share": 0.2, "nitrogen": 0}, "what": "one cell of amorphous B₀.₈Ti₀.₂O₁.₆", "formula": "Ti10B40O80", "method": "Quenched from the melt with the learned potential PET-MAD, which also gave the vibrations, and relaxed with its cell in r²SCAN (our DFT code). The gap with vibrations is from one snapshot, so its difference from the gap at rest is noisy. A gap is at Γ. It passes over one filled level for every 20 anions, and up to as many empty ones that are spread over fewer than ten atoms. The optical permittivity is from r²SCAN in VASP.", "check_against_measurements": {"summary": "Barriers for holes were compared with 18 photoemission values from three groups, mostly of simple oxides on GaN. A change of insulator within one group's values was 0.63 eV off, against 1.03 eV for predicting no change, but among the metal oxides alone it was hardly better than predicting no change. Barriers for electrons failed the same check (1.6 eV off, no better than no change), and oxynitrides, the interface's own dipole and the other properties are unchecked.", "properties": {"barrier for holes": {"bar": "missed, with an error in a change of 0.63 eV, where 0.5 was allowed and predicting no change gives 1.03", "least_change_taken_as_resolved": "0.65 eV"}}, "failed": {"barrier for electrons": "an error in a change of 1.63 eV, against a bar of 0.50 and 1.60 for predicting no change"}}, "known_limit": "Against 12 measured cases on GaN and SiC, ten of this method's conduction edges were within about 0.8 eV, as often high as low. MgO's was about 3 eV too low, and that of an oxide of Al and Ti 1.5 eV too high. So a change in the barrier for electrons between insulators was no better than predicting none.", "caveats": ["By our own rule, a cell is partly crystallised if its cations' strongest Bragg peak is over half a perfect crystal's. Glassy ones have 0.15 to 0.4 of it, and some lie between.", "The hybrid's gaps of these glasses can miss those of real films by about 2 eV either way. Silica's is 9.9 eV against a measured 8.9 (Afanas'ev and Stesmans, 2000), and MgO's barriers on GaN are 2.3 eV for holes and 0.1 for electrons, against a measured 1.2 and 2.8 (Supardan and colleagues, 2019)."], "quench_ps": 14.7, "partly_crystallised": false, "density_g_cm3": 1.862, "optical_permittivity_zz": 2.378, "gap_ev": {"r2scan": 4.046, "hse06": 5.406, "dielectric_dependent_pbe0": 7.984, "dielectric_dependent_pbe0_with_vibrations": 7.772}, "cations": {"B": {"anions_around": 3.025, "median_bond_angstrom": 1.37}, "Ti": {"anions_around": 4.5, "median_bond_angstrom": 1.826}}, "largest_force_left_ev_angstrom": 0.177, "structure_from_learned_potential": {"lattice_angstrom": [[12.227, 0.0, 0.0], [0.0, 12.227, 0.0], [0.0, 0.0, 12.227]], "sites_fractional": [["O", 0.5187, 0.544, 0.3941], ["O", 0.9241, 0.6733, 0.4333], ["O", 0.458, 0.4073, 0.7588], ["B", 0.0345, 0.055, 0.7897], ["B", 0.713, 0.9405, 0.8034], ["B", 0.8117, 0.678, 0.415], ["O", 0.9718, 0.6567, 0.6219], ["O", 0.1818, 0.4967, 0.5596], ["Ti", 0.7925, 0.5176, 0.8626], ["O", 0.6399, 0.6567, 0.6749], ["O", 0.3252, 0.6978, 0.7302], ["B", 0.6348, 0.4982, 0.0303], ["O", 0.6652, 0.9078, 0.8973], ["O", 0.4612, 0.6234, 0.6196], ["Ti", 0.4014, 0.5223, 0.0708], ["O", 0.0199, 0.0339, 0.0938], ["O", 0.0258, 0.9141, 0.4072], ["O", 0.217, 0.9608, 0.9859], ["B", 0.0721, 0.7046, 0.9863], ["O", 0.2589, 0.1613, 0.4701], ["O", 0.6589, 0.389, 0.0301], ["O", 0.1282, 0.7987, 0.01], ["B", 0.1312, 0.3836, 0.7661], ["O", 0.0918, 0.2505, 0.0535], ["O", 0.2906, 0.6555, 0.5404], ["Ti", 0.8153, 0.1834, 0.1047], ["O", 0.9264, 0.4741, 0.6804], ["B", 0.2202, 0.3965, 0.5855], ["O", 0.6962, 0.5668, 0.969], ["O", 0.813, 0.9911, 0.8051], ["B", 0.9219, 0.9829, 0.0705], ["O", 0.7867, 0.7902, 0.3554], ["B", 0.4864, 0.6462, 0.3601], ["B", 0.388, 0.7142, 0.1885], ["Ti", 0.5728, 0.4133, 0.3605], ["Ti", 0.696, 0.3829, 0.6324], ["O", 0.1829, 0.3417, 0.6746], ["B", 0.9466, 0.3799, 0.3956], ["B", 0.9225, 0.5879, 0.6933], ["O", 0.8874, 0.9369, 0.276], ["B", 0.121, 0.5266, 0.9008], ["B", 0.1323, 0.9189, 0.6744], ["B", 0.6097, 0.2935, 0.0654], ["O", 0.3351, 0.2273, 0.2207], ["B", 0.9489, 0.1917, 0.3187], ["O", 0.8289, 0.3303, 0.5953], ["O", 0.7959, 0.0308, 0.6151], ["O", 0.2049, 0.9832, 0.4157], ["B", 0.3873, 0.3262, 0.2129], ["O", 0.284, 0.1355, 0.991], ["O", 0.7029, 0.4227, 0.2965], ["O", 0.8955, 0.45, 0.9268], ["O", 0.1006, 0.4599, 0.986], ["B", 0.2566, 0.781, 0.7583], ["O", 0.9874, 0.2779, 0.3806], ["B", 0.6931, 0.6251, 0.5807], ["Ti", 0.1188, 0.1163, 0.0152], ["B", 0.2717, 0.0703, 0.4057], ["Ti", 0.0065, 0.3417, 0.9589], ["B", 0.7913, 0.4894, 0.3228], ["B", 0.4855, 0.2997, 0.7578], ["B", 0.3776, 0.1251, 0.2362], ["O", 0.879, 0.7589, 0.1917], ["O", 0.6715, 0.2202, 0.1201], ["O", 0.1993, 0.83, 0.6755], ["B", 0.8551, 0.0371, 0.7112], ["O", 0.5998, 0.9204, 0.2996], ["O", 0.5323, 0.7369, 0.4057], ["O", 0.411, 0.6489, 0.2781], ["O", 0.9217, 0.8742, 0.0405], ["O", 0.4048, 0.0017, 0.9305], ["B", 0.2008, 0.8545, 0.9493], ["O", 0.8914, 0.4389, 0.3194], ["O", 0.0601, 0.3191, 0.8212], ["O", 0.4812, 0.3385, 0.2761], ["O", 0.4364, 0.2137, 0.5243], ["B", 0.1112, 0.9532, 0.4687], ["B", 0.3053, 0.0278, 0.9647], ["O", 0.3505, 0.0629, 0.3258], ["O", 0.7686, 0.5938, 0.3478], ["O", 0.5899, 0.9232, 0.0701], ["O", 0.101, 0.9657, 0.7705], ["O", 0.1552, 0.4882, 0.7993], ["B", 0.9658, 0.9826, 0.3425], ["O", 0.965, 0.4285, 0.4967], ["O", 0.5589, 0.2751, 0.6667], ["B", 0.3284, 0.2404, 0.5049], ["O", 0.8761, 0.2059, 0.2388], ["B", 0.6175, 0.9726, 0.9734], ["O", 0.5034, 0.2704, 0.0381], ["O", 0.3474, 0.6594, 0.0998], ["B", 0.8544, 0.8297, 0.2718], ["O", 0.4437, 0.0755, 0.1606], ["O", 0.955, 0.0835, 0.7153], ["O", 0.5464, 0.5351, 0.0912], ["Ti", 0.6436, 0.8353, 0.4097], ["O", 0.8254, 0.0378, 0.0695], ["B", 0.3561, 0.6591, 0.63], ["O", 0.4084, 0.8233, 0.1871], ["O", 0.5115, 0.5859, 0.8043], ["B", 0.7057, 0.9631, 0.6116], ["O", 0.1127, 0.6378, 0.9078], ["O", 0.5952, 0.3275, 0.4932], ["B", 0.927, 0.7767, 0.0912], ["O", 0.6618, 0.9213, 0.7056], ["O", 0.2965, 0.346, 0.5195], ["O", 0.3954, 0.4878, 0.9257], ["O", 0.4559, 0.219, 0.8228], ["O", 0.708, 0.423, 0.7684], ["O", 0.0984, 0.9607, 0.5781], ["O", 0.7381, 0.7004, 0.5115], ["O", 0.2573, 0.8155, 0.8632], ["O", 0.7031, 0.5147, 0.5604], ["B", 0.9989, 0.6584, 0.5123], ["B", 0.5245, 0.2702, 0.5576], ["O", 0.5946, 0.081, 0.9538], ["B", 0.4521, 0.4946, 0.8316], ["B", 0.5373, 0.6222, 0.702], ["O", 0.0522, 0.1089, 0.8835], ["B", 0.1926, 0.603, 0.5285], ["O", 0.3468, 0.4116, 0.1554], ["O", 0.1071, 0.6568, 0.4828], ["O", 0.9885, 0.0911, 0.3496], ["Ti", 0.5047, 0.9365, 0.1855], ["O", 0.6587, 0.9368, 0.5148], ["O", 0.8829, 0.2572, 0.0032], ["Ti", 0.4607, 0.1483, 0.9575], ["O", 0.8624, 0.6247, 0.7787], ["B", 0.9102, 0.4095, 0.5906], ["O", 0.9767, 0.6886, 0.0419]]}, "structure_after_r2scan": {"lattice_angstrom": [[13.01, -0.247, 0.012], [-0.247, 12.005, -0.016], [0.012, -0.016, 12.517]], "sites_fractional": [["O", 0.544, 0.5504, 0.387], ["O", 0.9242, 0.6735, 0.4357], ["O", 0.4419, 0.439, 0.7409], ["B", 0.0484, 0.0074, 0.7927], ["B", 0.7139, 0.9291, 0.8084], ["B", 0.8207, 0.6782, 0.4061], ["O", 0.9566, 0.6471, 0.6214], ["O", 0.138, 0.4908, 0.5755], ["Ti", 0.7752, 0.4984, 0.8379], ["O", 0.6167, 0.6717, 0.6243], ["O", 0.3087, 0.6399, 0.7203], ["B", 0.6517, 0.5015, 0.0343], ["O", 0.663, 0.9091, 0.9019], ["O", 0.4415, 0.6353, 0.5917], ["Ti", 0.4322, 0.5401, 0.0579], ["O", 0.9834, 0.066, 0.1031], ["O", 0.037, 0.9135, 0.4147], ["O", 0.3118, 0.9334, 0.9542], ["B", 0.0938, 0.728, 0.9796], ["O", 0.2362, 0.1831, 0.4735], ["O", 0.6888, 0.4066, 0.0788], ["O", 0.1605, 0.8194, 0.9883], ["B", 0.0876, 0.3781, 0.7716], ["O", 0.083, 0.2609, 0.0162], ["O", 0.2701, 0.6254, 0.5326], ["Ti", 0.8188, 0.1742, 0.1401], ["O", 0.8841, 0.4666, 0.6752], ["B", 0.1833, 0.3959, 0.6052], ["O", 0.6954, 0.5504, 0.9477], ["O", 0.8165, 0.9603, 0.8114], ["B", 0.9035, 0.9912, 0.0779], ["O", 0.8053, 0.7915, 0.3462], ["B", 0.5136, 0.652, 0.3511], ["B", 0.4237, 0.7249, 0.1899], ["Ti", 0.5864, 0.4153, 0.3533], ["Ti", 0.671, 0.3833, 0.6146], ["O", 0.1434, 0.3353, 0.6877], ["B", 0.9401, 0.3765, 0.3982], ["B", 0.9036, 0.5817, 0.6908], ["O", 0.9141, 0.9394, 0.282], ["B", 0.0827, 0.5384, 0.8959], ["B", 0.1457, 0.8775, 0.6804], ["B", 0.6419, 0.3035, 0.0876], ["O", 0.3577, 0.2406, 0.2207], ["B", 0.9569, 0.1863, 0.3329], ["O", 0.7928, 0.3219, 0.586], ["O", 0.8191, 0.976, 0.6215], ["O", 0.2047, 0.9911, 0.4479], ["B", 0.4127, 0.3372, 0.1982], ["O", 0.2141, 0.0652, 0.0524], ["O", 0.7164, 0.4115, 0.3103], ["O", 0.8477, 0.4008, 0.8956], ["O", 0.0337, 0.4829, 0.9768], ["B", 0.2617, 0.7326, 0.7587], ["O", 0.9935, 0.2835, 0.3798], ["B", 0.6829, 0.6287, 0.5529], ["Ti", 0.0885, 0.1154, 0.0158], ["B", 0.2521, 0.0873, 0.4151], ["Ti", 0.9737, 0.3441, 0.9592], ["B", 0.801, 0.484, 0.3234], ["B", 0.4704, 0.3321, 0.7451], ["B", 0.3813, 0.1379, 0.2601], ["O", 0.9073, 0.7641, 0.1924], ["O", 0.6858, 0.2194, 0.1403], ["O", 0.2034, 0.7858, 0.6852], ["B", 0.8695, 0.9839, 0.7184], ["O", 0.6376, 0.9322, 0.2943], ["O", 0.5586, 0.7467, 0.392], ["O", 0.4432, 0.6499, 0.2706], ["O", 0.9272, 0.8865, 0.0438], ["O", 0.3839, 0.1084, 0.9988], ["B", 0.2498, 0.8418, 0.9323], ["O", 0.8951, 0.4363, 0.321], ["O", 0.0174, 0.3118, 0.8219], ["O", 0.5035, 0.3563, 0.2552], ["O", 0.4064, 0.2515, 0.5006], ["B", 0.1169, 0.9386, 0.4834], ["B", 0.3003, 0.034, 0.0026], ["O", 0.3175, 0.0832, 0.331], ["O", 0.7828, 0.5922, 0.3374], ["O", 0.583, 0.9565, 0.065], ["O", 0.1272, 0.9366, 0.7717], ["O", 0.1098, 0.4876, 0.8015], ["B", 0.988, 0.9839, 0.3492], ["O", 0.9369, 0.4156, 0.5021], ["O", 0.5223, 0.2964, 0.6496], ["B", 0.3011, 0.2646, 0.5099], ["O", 0.8683, 0.1805, 0.2769], ["B", 0.6137, 0.983, 0.9636], ["O", 0.5481, 0.2842, 0.0369], ["O", 0.3856, 0.6769, 0.0981], ["B", 0.8783, 0.8314, 0.2722], ["O", 0.4659, 0.083, 0.2266], ["O", 0.9702, 0.0132, 0.72], ["O", 0.5671, 0.5474, 0.0825], ["Ti", 0.6706, 0.8399, 0.4016], ["O", 0.8071, 0.0291, 0.0836], ["B", 0.3379, 0.6321, 0.6144], ["O", 0.4447, 0.8362, 0.2019], ["O", 0.5103, 0.6191, 0.7703], ["B", 0.7181, 0.9379, 0.6181], ["O", 0.1121, 0.649, 0.9039], ["O", 0.5773, 0.3279, 0.4821], ["B", 0.9506, 0.7915, 0.0944], ["O", 0.6645, 0.9172, 0.7114], ["O", 0.2693, 0.361, 0.5524], ["O", 0.4238, 0.5214, 0.914], ["O", 0.4583, 0.259, 0.8235], ["O", 0.6737, 0.4239, 0.7488], ["O", 0.1049, 0.9044, 0.5853], ["O", 0.7432, 0.7008, 0.4925], ["O", 0.2861, 0.7712, 0.8567], ["O", 0.6931, 0.5152, 0.5456], ["B", 0.9894, 0.6563, 0.5168], ["B", 0.4947, 0.291, 0.5423], ["O", 0.591, 0.0851, 0.9207], ["B", 0.4556, 0.5291, 0.8113], ["B", 0.5215, 0.6409, 0.6635], ["O", 0.0532, 0.0688, 0.8825], ["B", 0.1672, 0.5928, 0.5358], ["O", 0.3799, 0.4162, 0.1303], ["O", 0.0936, 0.6576, 0.4952], ["O", 0.0139, 0.0948, 0.3536], ["Ti", 0.5335, 0.956, 0.1983], ["O", 0.671, 0.9228, 0.5216], ["O", 0.8835, 0.2675, 0.0548], ["Ti", 0.4926, 0.1831, 0.9453], ["O", 0.858, 0.6179, 0.7813], ["B", 0.8746, 0.3994, 0.5865], ["O", 0.0118, 0.7168, 0.0469]]}, "run_times": ["r²SCAN and HSE06 on the channel's crystal in our DFT code (4 atoms): 11 s on 16 vCPUs (Intel Xeon).", "melt, quench and vibrations of the glass with PET-MAD, 6 runs (130 atoms): 1,421 to 1,975 s each on 4 vCPUs (Intel Xeon).", "r²SCAN relaxation of the glass in our DFT code, 6 runs (130 atoms): 247 to 1,695 s each on 16 vCPUs (AMD EPYC, Intel Xeon).", "levels of the glass in our DFT code, once with HSE06 and twice with dielectric-dependent PBE0, 6 runs (130 atoms): 277 to 676 s each on 16 vCPUs (AMD EPYC).", "melt and quench of the insulator on the channel with PET-MAD, 10 runs (307 atoms): 823 to 2,162 s each on 16 vCPUs (AMD EPYC, Intel Xeon).", "r²SCAN relaxation of the stack in our DFT code, 10 runs (397 atoms): 432 to 955 s each on 16 vCPUs (AMD EPYC, Intel Xeon)."]}